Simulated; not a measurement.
{"formula": "LaScCu2Ge2", "space_group": "P-3m1", "property": "band gap", "method": {"name": "HSE06, without phonons or spin–orbit coupling", "program": "dft", "known_error": "In our tests HSE06 closed several narrow gaps, of up to 0.3 eV, and an optical one of 0.75 eV. A zero can also be false where the real crystal has a lower symmetry."}, "values": {"band_gap_eV": 0.0}, "structure": {"cell": {"a": 4.224, "c": 7.363}, "sites": [["La", "1a", 0, 0, 0], ["Sc", "1b", 0, 0, 0.5], ["Cu", "2d", "1/3", "2/3", 0.318], ["Ge", "2d", "1/3", "2/3", 0.721]], "relaxed_in": "r²SCAN", "starting_structure": "a calculated one from the Alexandria database"}, "ground_state": {"method": "r²SCAN", "program": "dft", "energy_above_hull_meV_per_atom": 0, "band_gap_eV": 0.0, "magnetic_order": "none"}, "run_times": {"this_property": ["HSE06 single point with band energies (6 atoms, 196 k-points, bands at 7 k-points): 29 s on 16 vCPUs (AMD EPYC)."]}}